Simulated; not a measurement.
{"formula": "Ca2NiPd3Sb4", "space_group": "P-4m2", "property": "Bader charges", "method": {"name": "r²SCAN, with Bader's analysis of the density", "program": "our DFT code", "known_error": "In our tests on over 100 crystals, our DFT code's and VASP's mean charges of an element differed by 0.01 e in the median, and by about 0.3 e at most, in perchlorates, where our DFT code's match a calculation with all the electrons."}, "notes": ["Sites are numbered by element in the order of the structure's list, and are given only where an element's atoms differ by 0.05 e or more.", "A Bader charge is not an oxidation state: in a salt it's usually smaller, and in an alloy it also counts how the atoms share the space.", "Our own script averages the atoms' charges, and gives any maximum of the density on a bond between two like atoms of a non-metal or metalloid to those atoms.", "Electrons between the atoms, as in an electride, count as an atom's unless the density has a maximum there.", "The values leave out spin–orbit coupling."], "structure": {"cell": {"a": 4.501, "c": 10.881}, "sites": [["Ca", "2g", 0, 0.5, 0.2311], ["Ni", "1a", 0, 0, 0], ["Pd", "1b", 0.5, 0.5, 0], ["Pd", "2g", 0, 0.5, 0.6375], ["Sb", "1c", 0.5, 0.5, 0.5], ["Sb", "1d", 0, 0, 0.5], ["Sb", "2g", 0, 0.5, 0.8766]], "relaxed_in": "r²SCAN", "starting_structure": "a calculated one from the Alexandria database"}, "values": {"mean_charges_e": {"Ca": 1.46, "Ni": -0.23, "Pd": -0.75, "Sb": -0.11}, "charges_of_unlike_sites_e": {"Pd1": -0.67, "Pd2": -0.79, "Sb1": 0.06, "Sb2": 0.07, "Sb3": -0.28}, "mean_basin_volumes_Å3": {"Ca": 15.1, "Ni": 16.7, "Pd": 22.8, "Sb": 26.3}}, "ground_state": {"method": "r²SCAN", "program": "our DFT code", "energy_above_hull_meV_per_atom": 72, "magnetic_order": "none"}, "run_times": {"this_property": ["Our DFT code, r²SCAN single point with Bader charges (10 atoms, 384 k-points): 73 s on 4 vCPUs (Intel Xeon)."]}}